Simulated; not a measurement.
{"formula": "PbHF3", "space_group": "P2_1/m", "property": "band gap", "method": {"name": "HSE06, without phonons or spin–orbit coupling, but for the values that name the coupling", "program": "dft", "known_error": "In our tests on ten halides of Tl or Pb, HSE06 without spin–orbit coupling missed the measured gap by 0.3 eV on average, either way."}, "notes": ["HSE06's band edges were sought on its k-mesh, at points where the ground state's bands lie at or near their edges, and where its own levels pointed to a narrower gap. So a place that symmetry doesn't fix is usually taken from those bands, and is only rough.", "The change that spin–orbit coupling makes to the gap is from HSE06 made self-consistent with it.", "In our tests on five halides of Tl or Pb, HSE06's gap with the coupling was 0.4 to 1.0 eV narrower than the measured one.", "Coordinates of k are in the reciprocal axes of the conventional cell."], "values": {"band_gap_eV": 5.85, "gap_type": "indirect", "valence_top_at": "near k = (0.5, 0.42, 0)", "conduction_bottom_at": "near k = (0.45, 0, −0.37)", "least_direct_gap_eV": 6.22, "least_direct_gap_at": "near k = (0.47, 0, −0.25)", "band_gap_with_spin_orbit_eV": 5.4, "least_direct_gap_with_spin_orbit_eV": 5.77}, "structure": {"cell": {"a": 4.946, "b": 4.041, "c": 6.444, "beta": 103.66}, "sites": [["Pb", "2e", 0.18, 0.25, 0.2977], ["H", "2e", 0.3576, 0.25, 0.8572], ["F", "2e", 0.1127, 0.25, 0.8784], ["F", "2e", 0.563, 0.25, 0.8425], ["F", "2e", 0.7581, 0.25, 0.449]], "relaxed_in": "r²SCAN", "starting_structure": "a calculated one from the Open Quantum Materials Database"}, "ground_state": {"method": "r²SCAN", "program": "dft", "energy_above_hull_meV_per_atom": 0, "band_gap_eV": 4.98, "band_gap_with_spin_orbit_eV": 4.52, "magnetic_order": "none"}, "run_times": {"this_property": ["HSE06 single point with band energies, 2 runs (10 atoms): 6 s (50 k-points, bands at 7 k-points) and 18 s (36 k-points, bands at 4 k-points) on 16 vCPUs.", "HSE06+SOC single point with band energies (10 atoms, 36 k-points, bands at 4 k-points): 23 s on 16 vCPUs (AMD EPYC).", "Together these used 13 vCPU-minutes."]}}